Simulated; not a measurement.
{"formula": "MgCdTeSe", "space_group": "R3m", "property": "self-trapping of a carrier as a small polaron", "of": {"carrier": "electron"}, "method": {"name": "r²SCAN+rVV10 supercell at one k-point, searched from several distortions in PBEsol, with the carrier's self-interaction avoided by taking its energy from an orbital of the distorted, neutral cell and its forces from a run with a twentieth of it", "program": "VASP 6.6.1, with our DFT code for the permittivities", "known_error": "In 34 cases in oxides and halides, of which only three were free holes, it agreed with measurement on whether a carrier traps itself."}, "notes": ["A starting distortion around a single atom was calculated for Cd and Mg, and for no other element.", "The values leave out spin–orbit coupling.", "The remaining notes are on the crystal's structure and ground state.", "The gap in r²SCAN+rVV10 is typically 20 to 30% too narrow, by our tests.", "With spin–orbit coupling a gap in r²SCAN+rVV10 is usually too narrow, so it needn't be nearer the real one than the gap without."], "structure": {"cell": {"a": 4.409, "c": 21.656}, "sites": [["Mg", "3a", 0, 0, 0], ["Cd", "3a", 0, 0, 0.4864], ["Te", "3a", 0, 0, 0.8709], ["Se", "3a", 0, 0, 0.364]], "relaxed_in": "r²SCAN+rVV10", "starting_structure": "a calculated one from the Alexandria database"}, "values": {"trapping_energy_eV": 0.0}, "ground_state": {"method": "r²SCAN+rVV10", "program": "our DFT code", "energy_above_hull_meV_per_atom": 72, "magnetic_order": "none"}, "notes_on_the_results": {"notes": ["The supercell has 48 atoms, and its images lie 11.7 Å apart. In that cell, at one mean-value k-point, away from Γ, VASP relaxed two starting distortions with PBEsol, in which none bound the electron, and then the likeliest of them with r²SCAN+rVV10. In r²SCAN+rVV10, at that k-point, the undistorted cell's lowest empty orbital is 37% on Se, 25% on Te, 20% on Mg and 17% on Cd, counting only what lies within spheres about the atoms, which would miss much of it if it is s-like.", "No self-trapped electron was found. From the likeliest starting structure it spread too far to count as localised in both functionals, even when the forces that it exerts on the atoms were artificially increased. So the trapping energy is given as 0. A large polaron, wider than the cell, isn't ruled out."]}, "run_times": {"this_property": ["Our DFT code, r²SCAN single point, 2 runs (4 atoms): 7 s (108 k-points) and 10 s (338 k-points) on 4 vCPUs (AMD EPYC).", "Our DFT code, r²SCAN single point with band energies, 2 runs (4 atoms, 108 k-points): 6 s (bands at 3 k-points) and 11 s (bands at 68 k-points) on 4 vCPUs (AMD EPYC).", "Our DFT code, r²SCAN DFPT Γ-point phonons, permittivity and Born charges with their ground state (4 atoms, 108 k-points, 256-point k-mesh for the density and further k-points of its own for the field's response): 78 s on 4 vCPUs (Intel Xeon 6975P-C).", "pydefect, finite-size charge corrections: 2 s on 4 vCPUs (Intel Xeon)."]}}